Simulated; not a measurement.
{"formula": "MnS2", "space_group": "Pa-3", "property": "Bader charges", "method": {"name": "r²SCAN, with Bader's analysis of the density", "program": "our DFT code", "known_error": "In our tests on over 100 crystals, our DFT code's and VASP's mean charges of an element differed by 0.01 e in the median, and by about 0.3 e at most, in perchlorates, where our DFT code's match a calculation with all the electrons."}, "notes": ["A Bader charge is not an oxidation state: in a salt it's usually smaller, and in an alloy it also counts how the atoms share the space.", "Our own script averages the atoms' charges, and gives any maximum of the density on a bond between two like atoms of a non-metal or metalloid to those atoms.", "The remaining notes are on the crystal's structure and ground state.", "A real form can lie above another if it is made at high pressure or temperature. DFT can also misrank two forms, as r²SCAN puts rutile above anatase, and hcp Co above bcc.", "r²SCAN can choose the wrong magnetic order, or give one to a crystal that really has none."], "caution": "The crystal's structure or ground state is in some doubt; see the notes after the results.", "structure": {"cell": {"a": 6.056}, "sites": [["Mn", "4a", 0, 0, 0], ["S", "8c", 0.4004, 0.4004, 0.4004]], "relaxed_in": "r²SCAN", "starting_structure": "a measured one from the Crystallography Open Database"}, "values": {"mean_charges_e": {"Mn": 1.27, "S": -0.63}, "mean_basin_volumes_Å3": {"Mn": 11.6, "S": 22.0}}, "ground_state": {"method": "r²SCAN", "program": "our DFT code", "energy_above_hull_meV_per_atom": 64, "magnetic_order": "antiferromagnetic"}, "notes_on_the_results": {"notes": ["The remaining notes are on the crystal's structure and ground state.", "The crystal lies 64 meV per atom above another structure of this formula, one built by analogy with a form of VS₂, in space group P-3m1.", "In its magnetic order, a distortion shifts atoms by up to 0.02 Å, which is averaged out in the structure that is given.", "Without a U, the gap in r²SCAN of a compound with moments on an open d shell can be several times too narrow."]}, "run_times": {"this_property": ["Our DFT code, r²SCAN single point with Bader charges (24 atoms, 128 k-points, spin-polarised): 44 s on 16 vCPUs (AMD EPYC)."]}}